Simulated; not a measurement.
{"formula": "La4FeSb2Se10", "space_group": "Pbcm", "property": "relaxed structure and ground state", "method": {"name": "PBE+U (U = 3.5 eV on Fe)", "program": "dft", "in_general": "The crystal is relaxed with density functional theory in a plane-wave PAW code, using PBE+U, with spin. That is PBE, a GGA functional, with Dudarev's U of 2.4 eV on V, 2.8 eV on Cr, 3.9 eV on Mn, 3.5 eV on Fe, 3.32 eV on Co, 6.2 eV on Ni, 4.38 eV on Mo and 6.2 eV on W. DFT starts from a learned potential's guess (PET-MAD or PET-OMat) where that lies near the starting structure, and from the starting structure too where the guess goes far. A few collinear magnetic orders are tried wherever a moment survives, and the relaxation keeps the starting symmetry unless such an order, or an order of the orbitals, lowers it. All this is at 0 K, for perfectly ordered crystals, without zero-point energy, spin–orbit coupling or long-range dispersion forces. Each U acts on the metal's d orbitals, made orthogonal to its neighbours' orbitals. The values are those that Wang et al. use (2021, Sci. Rep. 11, 15496), but we refitted V's, Cr's and Fe's to measured enthalpies, since theirs act on other orbitals and are too strong on these. With a U the d electrons can settle in several states. So where a magnetic ion's electrons have a choice of orbitals, or a magnet has little or no gap, the DFT code searches for the lowest state within the cell. Where its orbitals have less symmetry than the crystal, the atoms are free to follow.", "caveats": ["The U was chosen for oxides and halides. In our tests with r²SCAN and its own U on 17 magnetic insulators of Cr to Ni with S, Se or Te, the gaps missed the measured ones by 0.6 eV on average with that U, and by 0.7 without. Those of Cr and Mn stayed too narrow, and those of FePS₃, La₂Co₂O₃Se₂ and NiS₂ became about 1 eV too wide. It also gave gaps of about 1.5 eV to NiS, which is probably a metal (Panda et al., arXiv:1311.7443), and to FeS as it relaxed from NiS's structure, though its real form has 0.04 (quoted by Ricci and Bousquet, arXiv:1511.01327)."]}, "notes": ["The U was chosen for oxides and halides. In our tests with r²SCAN and its own U on 17 magnetic insulators of Cr to Ni with S, Se or Te, the gaps missed the measured ones by 0.6 eV on average with that U, and by 0.7 without. Those of Cr and Mn stayed too narrow, and those of FePS₃, La₂Co₂O₃Se₂ and NiS₂ became about 1 eV too wide. It also gave gaps of about 1.5 eV to NiS, which is probably a metal (Panda et al., arXiv:1311.7443), and to FeS as it relaxed from NiS's structure, though its real form has 0.04 (quoted by Ricci and Bousquet, arXiv:1511.01327)."], "caution": "Some of these results are doubtful; see the notes after them.", "structure": {"cell": {"a": 15.72, "b": 8.01, "c": 13.992}, "sites": [["La", "4c", 0.1237, 0.25, 0], ["La", "4c", 0.6257, 0.25, 0], ["La", "4d", 0.1889, 0.6281, 0.25], ["La", "4d", 0.4358, 0.3725, 0.25], ["Fe", "4c", 0.3755, 0.25, 0], ["Sb", "4d", 0.0351, 0.9518, 0.25], ["Sb", "4d", 0.2846, 0.0517, 0.25], ["Se", "4d", 0.1259, 0.2418, 0.25], ["Se", "4d", 0.3744, 0.7589, 0.25], ["Se", "8e", 0.0451, 0.5806, 0.1016], ["Se", "8e", 0.2066, 0.585, 0.6022], ["Se", "8e", 0.2885, 0.0732, 0.6042], ["Se", "8e", 0.4655, 0.0817, 0.1062]], "relaxed_in": "PBE+U (U = 3.5 eV on Fe)", "starting_structure": "a measured one from the Crystallography Open Database", "before_relaxation": {"space_group": "Pbcm", "cell": {"a": 15.596, "b": 7.869, "c": 13.96}, "sites": [["La", "4c", 0.1208, 0.25, 0], ["La", "4c", 0.6236, 0.25, 0], ["La", "4d", 0.188, 0.6262, 0.25], ["La", "4d", 0.4354, 0.371, 0.25], ["Fe", "4c", 0.3764, 0.25, 0], ["Sb", "4d", 0.034, 0.9507, 0.25], ["Sb", "4d", 0.2842, 0.0493, 0.25], ["Se", "4d", 0.1292, 0.2439, 0.25], ["Se", "4d", 0.3706, 0.7579, 0.25], ["Se", "8e", 0.0444, 0.5813, 0.1029], ["Se", "8e", 0.207, 0.5836, 0.6026], ["Se", "8e", 0.2885, 0.0756, 0.6027], ["Se", "8e", 0.4652, 0.0824, 0.1061]]}}, "values": {"volume_Å3_per_atom": 25.91, "density_g_per_cm3": 6.2, "band_gap_eV": 1.17, "least_direct_gap_eV": 1.17, "magnetic_order": "antiferromagnetic", "net_spin_moment_μB_per_formula_unit": 0.0, "largest_atomic_spin_moment_μB": 3.36}, "measured": ["Measured at an unlisted temperature: a = 15.596 Å, b = 7.869 Å and c = 13.960 Å (Zhao et al., Inorganic Chemistry, 2009; COD 4303799). The relaxed volume is 2.8% larger. In the measured cell, the relaxed fractional coordinates put every atom within 0.06 Å of its measured place."], "notes_on_the_results": {"notes": ["Relaxed La₄FeSb₂Se₁₀: space group Pbcm, 68 atoms in the primitive cell, 25.91 Å³ per atom, 6.20 g/cm³", "Neighbours: La1 and La2 have 10 Se at 3.22 to 3.50 Å. La3 and La4 have 8 Se at 3.03 to 3.25 Å and 1 Sb at 3.50 to 3.55 Å. Fe has 4 Se (2 at 2.45 and 2 at 2.46 Å) [FeSe₄ tetrahedron]. Sb1 has 6 Se (4 at 2.64 to 3.04 and 2 at 3.41 Å) and 1 La at 3.55 Å [2 more Se at 3.63 Å]. Sb2 has 4 Se (2 at 2.64, 1 at 2.74 and 1 at 2.92 Å) and 1 La at 3.50 Å [SbSe₄, all to one side, with angles of 80, 83, 103 and 152°; 2 more Se at 3.49 Å]. Se1 has 3 Sb (1 at 2.73, 1 at 2.92 and 1 at 3.04 Å) and 3 La (1 at 3.25 and 2 at 3.50 Å). Se2 has 1 Sb at 2.74 Å and 5 La at 3.10 to 3.50 Å. Se3 has 1 Sb at 2.64 Å and 3 La (1 at 3.09, 1 at 3.25 and 1 at 3.30 Å). Se4 has 2 Sb at 2.64 and 3.41 Å and 3 La (1 at 3.10, 1 at 3.28 and 1 at 3.31 Å). Se5 and Se6 have 1 Fe at 2.45 to 2.46 Å and 4 La at 3.03 to 3.37 Å. The shortest La–Fe distance is 3.75 Å.", "Formation energy: not given, since in PBE+U it is measured from an energy of Fe fitted to oxides and halides, which may not hold here. In our tests in r²SCAN+U such fitted energies put FeS₂, MoS₂, VN, WC and NiAl 0.3 to 0.6 eV per atom above their measured enthalpies.", "Energy above competing phases: not given, for the same reason.", "Magnetism: antiferromagnetic, with no net moment. Spins are opposed in all of the Fe–Fe pairs at 5.60 Å and in all at 7.00 Å. The spins form alternating (011) layers, 3.5 Å apart. The moments within atomic spheres, whose radii are about 0.4 of each atom's shortest bond and so grow with it, are Fe ±3.36 μB.", "This is the lowest state found from 16 collinear starts. On the structure relaxed from parallel spins, rougher runs with fewer k-points give the states these energies in meV per Fe, by the share of Fe–Fe pairs that are opposed: this order (all at 5.60 Å, all at 7.00 Å and all at 12.47 Å), −10.0; all at 5.60 Å, all at 7.00 Å and none at 12.47 Å, −9.8; all at 5.60 Å, half at 7.00 Å and none at 12.47 Å, −9.3; all at 5.60 Å, half at 7.00 Å and all at 12.47 Å, −8.7; parallel, 0. With the full k-points, and relaxed only where that promised a gain, this state lies 10.2 meV per Fe below parallel spins. Relaxing this order promised next to no gain, so its structure is the one to which the parallel start relaxed. The list leaves out further states, from −7.5 up.", "Occupations of the d shells' natural orbitals, out of 1 for each spin, with U = 3.5 eV on Fe: Fe, majority 1.00, 0.99 × 4 and minority 0.97, 0.15, 0.14, 0.11, 0.09.", "These electrons may settle in several states, and this is the lowest that a search found in this cell.", "Band gap (PBE+U): 1.17 eV, direct, at Γ."], "on_the_method": {"caveats": ["Formation energy: not given, since in PBE+U it is measured from an energy of Fe fitted to oxides and halides, which may not hold here. In our tests in r²SCAN+U such fitted energies put FeS₂, MoS₂, VN, WC and NiAl 0.3 to 0.6 eV per atom above their measured enthalpies."]}}, "run_times": {"this_calculation": ["The learned potential PET-OMat, first guess at the structure, which DFT may not use (68 atoms): 9 s on 4 vCPUs (AMD EPYC).", "PBE+U single point, 25 runs (spin-polarised): from 36 s (68 atoms, 4 k-points, light settings) to 8.4 min (68 atoms, 8 k-points) on 16 vCPUs, summing to 47 min.", "PBE+U single point (68 atoms, 4 k-points, light settings): 2.5 min on 4 vCPUs (Intel Xeon).", "PBE+U search for the lowest filling of the orbitals (68 atoms, 2 k-points, spin-polarised, light settings): 13 min on 16 vCPUs (AMD EPYC).", "PBE+U search for the lowest filling of the orbitals (68 atoms, 2 k-points, spin-polarised, light settings): 12 min on 4 vCPUs (Intel Xeon).", "PBE+U relaxation (68 atoms, 12 k-points, spin-polarised, 7 steps): 4.4 min on 16 vCPUs (Intel Xeon).", "PBE+U single point with band energies, 2 runs (68 atoms, 24 k-points, spin-polarised): 3.2 min (bands at 7 k-points) and 10 min (bands at 68 k-points) on 16 vCPUs (AMD EPYC).", "Together these used 22 vCPU-hours."]}}